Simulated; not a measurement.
{"formula": "CsKHgS2", "space_group": "Cmme", "property": "orbital make-up of the electronic states", "method": {"name": "r²SCAN+rVV10, with Löwdin's projections of the states", "program": "our DFT code", "known_error": "In our tests on 61 crystals, our DFT code and VASP agreed within 0.05 eV on a centre and 1 point on a share nine times in ten, but another choice of orbitals often changes a share by 10 to 60% of itself, and typically moves a centre by 0.1 eV, or by 0.3 for an early metal's d and 0.7 for a metal's p."}, "notes": ["Our DFT code projects the states on free atoms' orbitals, made orthogonal by Löwdin's method, and our own script averages over energy, so counts and shares are approximate.", "A shell's centre is the mean energy of the middle 80% of its filled states, over all its element's atoms, and its marks are the means around their 10% and 90% points. Its count includes its share of the bonds, so a formally empty shell has one too.", "Energies are from the valence-band top, and states are counted down to −17 eV. A shell may have gaps between its marks, so its centre is a mean and needn't be a level. Weight in a distant band can pull a mark far out, and the centre too.", "The shares of the highest filled and the lowest empty state are means over any states that are degenerate with them. Those within 0.3 eV can differ, since a flatter band nearby can outweigh that state.", "The empty d shell of Cs isn't projected on, so the other atoms' shares take in part of that weight.", "These states are calculated without spin–orbit coupling, which would split Cs 5p and Hg 5d.", "The remaining notes are on the crystal's structure and ground state.", "The gap in r²SCAN+rVV10 is typically 20 to 30% too narrow, by our tests."], "caution": "Some of these results are doubtful; see the notes after them.", "structure": {"cell": {"a": 6.831, "b": 15.022, "c": 6.522}, "sites": [["Cs", "4g", 0, 0.25, 0.2684], ["K", "4a", 0.25, 0, 0], ["Hg", "4d", 0, 0, 0.5], ["S", "8m", 0, 0.1211, 0.7241]], "relaxed_in": "r²SCAN+rVV10", "starting_structure": "a calculated one from the Alexandria database"}, "values": {"filled_shells": {"Cs 5p": {"electrons_per_atom": 6.0, "centre_eV": -7.81, "lower_mark_eV": -7.9, "upper_mark_eV": -7.6}, "K 3p": {"electrons_per_atom": 6.0, "centre_eV": -13.11, "lower_mark_eV": -13.4, "upper_mark_eV": -12.7}, "Hg 5d": {"electrons_per_atom": 9.9, "centre_eV": -6.52, "lower_mark_eV": -7.0, "upper_mark_eV": -6.1}, "S 3p": {"electrons_per_atom": 5.1, "centre_eV": -0.97, "lower_mark_eV": -3.4, "upper_mark_eV": -0.2}}, "shares_within_0.3_eV_of_the_valence_band_top_percent": {"S 3p": 93, "Hg 5d": 3, "the rest": 4}, "shares_within_0.3_eV_of_the_conduction_band_bottom_percent": {"S 3p": 31, "Hg 5d": 6, "the rest": 63}, "shares_of_the_highest_filled_state_percent": {"S 3p": 95, "Hg 5d": 3, "the rest": 2}, "shares_of_the_lowest_empty_state_percent": {"S 3p": 27, "Hg 5d": 6, "the rest": 67}}, "ground_state": {"method": "r²SCAN+rVV10", "program": "our DFT code", "energy_above_hull_meV_per_atom": 51, "magnetic_order": "none"}, "notes_on_the_results": {"notes": ["The highest energy at which Cs 5p holds most of the states is −7.60 eV, and the next band begins 0.70 eV above that. The highest energy at which K 3p holds most of the states is −12.80 eV, and the next band begins 0.75 eV above that.", "The rest of the states lies in shells that aren't named, such as most elements' outer s, or in no orbital, as between the atoms. At the conduction-band bottom it is so large that the named shells are a poor description. Most metals' empty p shells aren't projected on, so their neighbours' counts and shares take in part of that weight."]}, "run_times": {"this_property": ["Our DFT code, r²SCAN+rVV10 single point with density of states (10 atoms, 4×4×4 k-mesh, 9×9×9 k-mesh for the density of states): 14 s on 16 vCPUs (AMD EPYC)."]}}